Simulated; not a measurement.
{"formula": "Ti6Ni5Ru", "space_group": "C2/m", "property": "orbital make-up of the electronic states", "method": {"name": "r²SCAN, with Löwdin's projections of the states", "program": "our DFT code", "known_error": "In our tests on 61 crystals, our DFT code and VASP agreed within 0.05 eV on a centre and 1 point on a share nine times in ten, but another choice of orbitals often changes a share by 10 to 60% of itself, and typically moves a centre by 0.1 eV, or by 0.3 for an early metal's d and 0.7 for a metal's p."}, "notes": ["Our DFT code projects the states on free atoms' orbitals, made orthogonal by Löwdin's method, and our own script averages over energy, so counts and shares are approximate.", "A shell's centre is the mean energy of the middle 80% of its filled states, over all its element's atoms, and its marks are the means around their 10% and 90% points. Its count includes its share of the bonds, so a formally empty shell has one too.", "Energies are from the Fermi level, and states are counted down to −12 eV, or −17 for Ti 3d. A shell may have gaps between its marks, so its centre is a mean and needn't be a level. Weight in a distant band can pull a mark far out, and the centre too.", "Densities of states are of both spins, and are converged to about 5%, except beside narrow peaks and in dips. Those at the Fermi level are averaged over about 0.1 eV, so beside a steep edge they take in its tail.", "The rest of the states lies in shells that aren't named, such as most elements' outer s, or in no orbital, as between the atoms. Most metals' empty p shells aren't projected on, so their neighbours' counts and shares take in part of that weight.", "The remaining notes are on the crystal's structure and ground state.", "r²SCAN can give a metal moments that are too large, or that the real one lacks, and can choose the wrong order."], "caution": "The crystal's structure or ground state is in some doubt; see the notes after the results.", "structure": {"cell": {"a": 13.144, "b": 5.949, "c": 4.31, "beta": 104.95}, "sites": [["Ti", "4g", 0, 0.2471, 0], ["Ti", "8j", 0.1732, 0.2497, 0.6445], ["Ni", "2c", 0, 0, 0.5], ["Ni", "4i", 0.1576, 0, 0.0975], ["Ni", "4i", 0.3424, 0, 0.8884], ["Ru", "2d", 0, 0.5, 0.5]], "relaxed_in": "r²SCAN", "starting_structure": "a calculated one from the Alexandria database"}, "values": {"filled_shells": {"Ti 3d": {"electrons_per_atom": 2.9, "centre_eV": -2.26, "lower_mark_eV": -4.2, "upper_mark_eV": -0.3}, "Ni 3d": {"electrons_per_atom": 8.8, "centre_eV": -2.55, "lower_mark_eV": -3.7, "upper_mark_eV": -1.3}, "Ru 4d": {"electrons_per_atom": 7.4, "centre_eV": -3.03, "lower_mark_eV": -4.4, "upper_mark_eV": -1.6}}, "states_at_the_fermi_level_per_eV_per_atom": 0.73, "mean_states_per_eV_per_atom_in_ranges_from_the_fermi_level": {"−1.5 to 0 eV": 0.72, "−0.3 to 0 eV": 0.71, "0 to 0.3 eV": 0.85, "0 to 1.5 eV": 1.18}, "shares_at_the_fermi_level_percent": {"Ti 3d": 54, "Ni 3d": 27, "Ru 4d": 3, "the rest": 16}, "states_at_the_fermi_level_per_eV_per_atom_of_its_element": {"Ti 3d": 0.8, "Ni 3d": 0.48, "Ru 4d": 0.23}}, "ground_state": {"method": "r²SCAN", "program": "our DFT code", "energy_above_hull_meV_per_atom": 53, "magnetic_order": "antiferromagnetic"}, "notes_on_the_results": {"notes": ["Within 1.5 eV of the Fermi level the density of states, per eV and atom and averaged over about 0.1 eV, is highest (1.60) at +1.45 eV. Within 1.5 eV of the Fermi level it is lowest (0.48) at −1.25 eV.", "The remaining notes are on the crystal's structure and ground state.", "The crystal's relaxation began in space group Immm with 12 atoms in the primitive cell, and didn't keep that symmetry.", "Against the structure on which the magnetic orders were first compared, the lowest one's relaxation strains the crystal by up to 8.0% and shifts atoms by up to 0.35 Å."]}, "run_times": {"this_property": ["Our DFT code, r²SCAN single point with density of states (24 atoms, 245 k-points, 1,152-point k-mesh for the density of states, spin-polarised): 3.0 min on 16 vCPUs (AMD EPYC)."]}}